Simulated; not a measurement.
{"formula": "K2Al2Sb3", "space_group": "P2_1/c", "property": "Mössbauer parameters", "of": {"nucleus": "121Sb"}, "method": {"name": "r²SCAN+rVV10", "program": "dft", "known_error": "In our tests its isomer shifts missed 16 measured ones by 0.5 mm/s on average, and its quadrupole couplings missed 83 measured ones of various elements, three of them Sb's, by 10% in the median."}, "notes": ["The parameters are for atoms at rest. Velocities are for the γ ray of 37.13 keV. The coupling is eQVzz, for the ground level's tabulated quadrupole moment Q of −543 mb (Stone, IAEA, INDC(NDS)-0833, 2021). A site's number counts its element's sites in the structure's order.", "The isomer shift is against InSb, from the density at the nucleus by a straight line that is fitted to the measured shifts of 16 sites. In our tests that line put InSb itself at +0.47 mm/s, and not at zero. How well it ranks similar crystals hasn't been tested.", "Spin–orbit coupling is left out, which can move the gradients at and beside Sb. In our tests it moved some heavy elements' by next to nothing, and Bi's in Bi₂Se₃ by over half.", "The remaining notes are on the crystal's structure and ground state.", "Without spin–orbit coupling, a narrow gap in r²SCAN+rVV10 of a compound of Sb, Te, Hg or Tl can be too wide as well as too narrow."], "structure": {"cell": {"a": 14.762, "b": 7.232, "c": 16.541, "beta": 90.58}, "sites": [["K", "4e", 0.0574, 0.0534, 0.1017], ["K", "4e", 0.1504, 0.5449, 0.019], ["K", "4e", 0.3598, 0.0293, 0.0084], ["K", "4e", 0.4253, 0.5336, 0.1086], ["Al", "4e", 0.0946, 0.738, 0.2618], ["Al", "4e", 0.187, 0.2184, 0.328], ["Al", "4e", 0.3157, 0.7344, 0.3225], ["Al", "4e", 0.4057, 0.2118, 0.2695], ["Sb", "4e", 0.0246, 0.0428, 0.3334], ["Sb", "4e", 0.1712, 0.5572, 0.3891], ["Sb", "4e", 0.2473, 0.6748, 0.6749], ["Sb", "4e", 0.2527, 0.2242, 0.1776], ["Sb", "4e", 0.3358, 0.0514, 0.4026], ["Sb", "4e", 0.4718, 0.5375, 0.3246]], "relaxed_in": "r²SCAN+rVV10", "starting_structure": "a measured one from the Crystallography Open Database"}, "values": {"sites": {"Sb1": {"isomer_shift_mm_per_s": 0.83, "quadrupole_coupling_mm_per_s": 5.15, "Vzz_1e21_V_per_m2": -11.8, "asymmetry": 0.4, "Vzz_axis": "at 58° to its shortest bond (to Al)"}, "Sb2": {"isomer_shift_mm_per_s": 0.87, "quadrupole_coupling_mm_per_s": 2.96, "Vzz_1e21_V_per_m2": -6.75, "asymmetry": 0.6, "Vzz_axis": "at 41° to its shortest bond (to Al)"}, "Sb3": {"isomer_shift_mm_per_s": 0.12, "quadrupole_coupling_mm_per_s": -14.72, "Vzz_1e21_V_per_m2": 33.6, "asymmetry": 0.28, "Vzz_axis": "towards a neighbouring Sb"}, "Sb4": {"isomer_shift_mm_per_s": -0.03, "quadrupole_coupling_mm_per_s": -16.4, "Vzz_1e21_V_per_m2": 37.4, "asymmetry": 0.15, "Vzz_axis": "towards a neighbouring Sb"}, "Sb5": {"isomer_shift_mm_per_s": 0.8, "quadrupole_coupling_mm_per_s": 3.58, "Vzz_1e21_V_per_m2": -8.16, "asymmetry": 0.56, "Vzz_axis": "at 34° to its shortest bond (to Al)"}, "Sb6": {"isomer_shift_mm_per_s": 0.87, "quadrupole_coupling_mm_per_s": 5.12, "Vzz_1e21_V_per_m2": -11.7, "asymmetry": 0.21, "Vzz_axis": "at 69° to its shortest bond (to Al)"}}, "mean_isomer_shift_mm_per_s": 0.58}, "ground_state": {"method": "r²SCAN+rVV10", "program": "dft", "energy_above_hull_meV_per_atom": 0, "magnetic_order": "none"}, "notes_on_the_results": {"notes": ["By Löwdin's projections, Sb1's valence shell holds 1.53 s and 3.91 p electrons, of which the p orbital along the axis of Vzz holds 1.49 electrons, and the two across it 1.21 each on average; Sb3's valence shell holds 1.61 s and 3.76 p electrons, of which the p orbital along the axis of Vzz holds 0.99 electrons, and the two across it 1.38 each on average; Sb4's valence shell holds 1.62 s and 3.75 p electrons, of which the p orbital along the axis of Vzz holds 0.99 electrons, and the two across it 1.38 each on average. These counts move charge from anions to cations, so they compare only between sites with like neighbours, and to about 0.03 electron. In our tests such counts followed large changes of a gradient, but not always those of about 10%. In a few test crystals an s electron was worth about −19 mm/s of shift, and a p electron +1."]}, "run_times": {"this_property": ["r²SCAN+rVV10 single point with electric field gradients (56 atoms, 24 k-points): 70 s on 16 vCPUs (Intel Xeon).", "r²SCAN+rVV10 single point (56 atoms, 24 k-points): 1.9 min on 16 vCPUs (Intel Xeon).", "Together these used 49 vCPU-minutes."]}}